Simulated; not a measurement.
{"formula": "Na3OCl", "space_group": "Pm-3m", "property": "Bader charges", "method": {"name": "r²SCAN, with Bader's analysis of the density", "program": "our DFT code", "known_error": "In our tests on over 100 crystals, our DFT code's and VASP's mean charges of an element differed by 0.01 e in the median, and by about 0.3 e at most, in perchlorates, where our DFT code's match a calculation with all the electrons."}, "notes": ["A Bader charge is not an oxidation state: in a salt it's usually smaller, and in an alloy it also counts how the atoms share the space.", "Our own script averages the atoms' charges, and gives any maximum of the density on a bond between two like atoms of a non-metal or metalloid to those atoms.", "The remaining notes are on the crystal's structure and ground state.", "The gap in r²SCAN is typically 20 to 30% too narrow, by our tests."], "values": {"mean_charges_e": {"Na": 0.85, "O": -1.61, "Cl": -0.94}, "mean_basin_volumes_Å3": {"Na": 9.6, "O": 21.5, "Cl": 38.8}}, "structure": {"cell": {"a": 4.466}, "sites": [["Na", "3c", 0, 0.5, 0.5], ["O", "1b", 0.5, 0.5, 0.5], ["Cl", "1a", 0, 0, 0]], "relaxed_in": "r²SCAN", "starting_structure": "a measured one from the Crystallography Open Database"}, "ground_state": {"method": "r²SCAN", "program": "our DFT code", "energy_above_hull_meV_per_atom": 7, "magnetic_order": "none"}, "run_times": {"this_property": ["Our DFT code, r²SCAN single point with Bader charges (5 atoms, 500 k-points): 4 s on 4 vCPUs (AMD EPYC)."]}}